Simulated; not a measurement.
{"formula": "Cd3O2Cl2", "space_group": "P2_1/c", "property": "large polarons", "method": {"name": "r²SCAN, by Fröhlich's model and Feynman's solution of it, from the band masses, the Born charges and the vibrations at Γ", "program": "dft", "known_error": "In our tests on six simple semiconductors and halides, the electrons' coupling lay within 20% of the value that follows from measurements in five (listed by Devreese, arXiv:cond-mat/0004497) and was half of it in CuCl (whose measured phonon we took from memory), and holes, edges of d or f bands and compounds of Pb, Bi or Po weren't tested."}, "notes": ["Masses are in electron masses, at the polar phonons' energy from each band edge, and α is the Fröhlich coupling. The model leaves out short-range forces, which can trap a carrier whatever its α.", "Here k is in the reciprocal vectors of the cell that is given.", "The remaining notes are on the crystal's structure and ground state.", "The gap of an oxide of Zn, Cd, In or tetravalent Sn in r²SCAN is often half the real one."], "values": {"electron_frohlich_coupling": 1.73, "electron_polaron_binding_meV": 54, "electron_polaron_mass_m_e": 0.34, "hole_frohlich_coupling": 4.51, "hole_polaron_binding_meV": 147, "hole_polaron_mass_m_e": 5.4, "mean_longitudinal_polar_phonon_meV": 31}, "structure": {"cell": {"a": 6.403, "b": 6.725, "c": 6.69, "beta": 115.81}, "sites": [["Cd", "2a", 0, 0, 0], ["Cd", "4e", 0.4126, 0.1281, 0.7718], ["O", "4e", 0.3324, 0.1132, 0.0636], ["Cl", "4e", 0.1923, 0.6346, 0.9332]], "relaxed_in": "r²SCAN", "starting_structure": "a calculated one from the Materials Project"}, "ground_state": {"method": "r²SCAN", "program": "dft", "energy_above_hull_meV_per_atom": 0, "magnetic_order": "none"}, "notes_on_the_results": {"notes": ["ε∞ is 4.14 and ε₀ is 12.3, and 1/ε∞ − 1/ε₀, as a mean over directions, is 0.160. The longitudinal polar modes that screen most lie between 13 and 66 meV. One mean stands for them only roughly.", "Electrons, at Γ: the conductivity mass is 0.24, and α uses ⟨√m⟩² = 0.24. Summed over the polar modes, α is 1.73, and with a mean phonon of 31 meV the length √(ħ/2mω) is 22.6 Å. The polaron is bound by 54.5 meV, and its mass is 0.34.", "Holes, at a point near k = (0.5, 0.34, 0): the conductivity mass is 1.5, and α uses ⟨√m⟩² = 1.6. Summed over the polar modes, α is 4.51, and with a mean phonon of 31 meV the length √(ħ/2mω) is 8.8 Å. The polaron is bound by 147 meV, and its mass is 5.4. By direction and band, the masses run from about 1.1 to 3.4 or more, so one mass stands for them only roughly."]}, "run_times": {"this_property": ["r²SCAN DFPT Γ-point phonons, permittivity and Born charges with their ground state (14 atoms, 60 k-points, further k-points of its own for the field's response): 1.9 min on 16 vCPUs (Intel Xeon).", "r²SCAN single point with band energies, 2 runs (14 atoms, 36 k-points): 13 s (bands at 105 k-points) and 22 s (bands at 197 k-points) on 16 vCPUs (Intel Xeon).", "r²SCAN single point with band energies (14 atoms, 36 k-points, bands at 1 k-point): 18 s on 4 vCPUs (Intel Xeon).", "Together these used 41 vCPU-minutes."]}}